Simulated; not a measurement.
{"formula": "IrSbXeF12", "space_group": "Cc", "property": "Bader charges", "method": {"name": "r²SCAN+rVV10, with Bader's analysis of the density", "program": "our DFT code", "known_error": "In our tests on over 100 crystals, our DFT code's and VASP's mean charges of an element differed by 0.01 e in the median, and by about 0.3 e at most, in perchlorates, where our DFT code's match a calculation with all the electrons."}, "notes": ["Sites are numbered by element in the order of the structure's list, and are given only where an element's atoms differ by 0.05 e or more.", "A Bader charge is not an oxidation state: in a salt it's usually smaller, and in an alloy it also counts how the atoms share the space.", "Our own script averages the atoms' charges, and gives any maximum of the density on a bond between two like atoms of a non-metal or metalloid to those atoms.", "The values leave out spin–orbit coupling.", "The remaining notes are on the crystal's structure and ground state.", "The ground state's two gaps alone don't show whether spin–orbit coupling has inverted the bands.", "Without a U, the gap in r²SCAN+rVV10 of a compound with moments on an open d shell can be several times too narrow.", "With spin–orbit coupling a gap in r²SCAN+rVV10 is usually too narrow, unless the bands are inverted, so it needn't be nearer the real one than the gap without.", "The magnetic orders were compared without spin–orbit coupling, which is strong on Ir, and can change which is lowest.", "r²SCAN+rVV10 can choose the wrong magnetic order, or give one to a crystal that really has none."], "caution": "The crystal's structure or ground state is in some doubt; see the notes after the results.", "structure": {"cell": {"a": 5.693, "b": 20.453, "c": 7.958, "beta": 89.72}, "sites": [["Ir", "4a", 0, 0.2504, 0], ["Sb", "4a", 0.2447, 0.416, 0.4169], ["Xe", "4a", 0.2448, 0.0848, 0.4175], ["F", "4a", 0.0132, 0.3908, 0.2635], ["F", "4a", 0.0139, 0.4247, 0.584], ["F", "4a", 0.2193, 0.3177, 0.0054], ["F", "4a", 0.2383, 0.1885, 0.9838], ["F", "4a", 0.2394, 0.4948, 0.8615], ["F", "4a", 0.2409, -0.0008, 0.3183], ["F", "4a", 0.2403, 0.1859, 0.5223], ["F", "4a", 0.2524, 0.3193, 0.4897], ["F", "4a", 0.4717, 0.392, 0.2572], ["F", "4a", 0.4788, 0.428, 0.5791], ["F", "4a", 0.4769, 0.2412, 0.2705], ["F", "4a", 0.4941, 0.2587, 0.7299]], "relaxed_in": "r²SCAN+rVV10", "starting_structure": "a calculated one from the Materials Project"}, "values": {"mean_charges_e": {"Ir": 2.51, "Sb": 3.39, "Xe": 1.3, "F": -0.6}, "charges_of_unlike_sites_e": {"F1": -0.69, "F2": -0.7, "F3": -0.5, "F4": -0.49, "F5": -0.71, "F6": -0.51, "F7": -0.57, "F8": -0.66, "F9": -0.69, "F10": -0.7, "F11": -0.49, "F12": -0.49}, "mean_basin_volumes_Å3": {"Ir": 10.9, "Sb": 8.3, "Xe": 32.1, "F": 14.7}}, "ground_state": {"method": "r²SCAN+rVV10", "program": "our DFT code", "energy_above_hull_meV_per_atom": 39, "magnetic_order": "antiferromagnetic"}, "notes_on_the_results": {"notes": ["The remaining notes are on the crystal's structure and ground state.", "The crystal's relaxation moved far from the starting structure."]}, "run_times": {"this_property": ["Our DFT code, r²SCAN+rVV10 single point with Bader charges (30 atoms, 108 k-points, spin-polarised): 3.5 min on 16 vCPUs (Intel Xeon)."]}}